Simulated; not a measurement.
{"formula": "Sr3PtAu", "space_group": "P2_1/c", "property": "relaxed structure and formation energy", "method": {"name": "r²SCAN", "program": "our DFT code", "known_error": "On alloys and other crystals with few anions or none in our tests, it missed measured formation enthalpies by 0.05 eV per atom and volumes by 1.5% on average. Its competing phases and elements may have used any of our builds. Put on one zero, their energies agreed within 0.13 meV per atom in nine of ten, but about one magnetic run in fifty ended in another state."}, "notes": ["A learned potential took the relaxation's first steps, and DFT finished it. No distortion of lower symmetry was looked for, except any that an order of spins or orbitals brings, so the crystal may be unstable against one.", "The values with spin–orbit coupling rest on a further run, with no atom moved. All the others leave it out. In our tests on six compounds, our DFT code and VASP differed by 0.01 eV per atom on average in the coupling's effect on the formation energy.", "The hull is built from a list of measured and predicted phases of these elements, in the same method. Most of those were relaxed by a learned potential and then loosely by DFT, which in a few left the potential's cell as it was.", "In our tests the cohesive energies of 22 transition metals missed by 0.4 eV per atom on average, and a compound carries its elements' errors in proportion.", "The states at the Fermi level are averaged over about 0.1 eV.", "A label such as Sr1 counts that element's sites, in the structure's order.", "The formation energy is relative to fcc Sr (ferromagnetic in r²SCAN, unlike the real metal; the moments lower that metal by about 8 meV per Sr atom), fcc Pt and fcc Au.", "Our list of phases has no other structure of this formula, so none was compared."], "structure": {"cell": {"a": 9.625, "b": 7.818, "c": 9.155, "beta": 107.42}, "sites": [["Sr", "4e", 0.0444, 0.007, 0.2143], ["Sr", "4e", 0.2822, 0.655, 0.1104], ["Sr", "4e", 0.3479, 0.1891, 0.0208], ["Pt", "4e", 0.0506, 0.1704, 0.5174], ["Au", "4e", 0.4056, 0.5297, 0.8362]], "relaxed_in": "r²SCAN", "before_relaxation": {"source": "a calculated one from the Alexandria database", "space_group": "P2_1/c", "cell": {"a": 9.655, "b": 7.879, "c": 9.128, "beta": 106.93}, "sites": [["Sr", "4e", 0.0441, 0.0062, 0.2134], ["Sr", "4e", 0.2798, 0.6524, 0.1074], ["Sr", "4e", 0.3483, 0.1881, 0.0107], ["Pt", "4e", 0.0544, 0.1715, 0.5193], ["Au", "4e", 0.4066, 0.5321, 0.8283]]}}, "values": {"formation_energy_eV_per_atom": -0.741, "energy_above_hull_meV_per_atom": 16, "cohesive_energy_eV_per_atom": 3.64, "band_gap_eV": 0.0, "states_at_fermi_level_per_eV_per_atom": 0.51, "unenhanced_sommerfeld_coefficient_mJ_per_K2_per_mol_of_atoms": 1.21, "density_g_per_cm3": 6.62, "volume_Å3_per_atom": 32.87, "magnetic_order": "none", "formation_energy_with_spin_orbit_eV_per_atom": -0.714, "band_gap_with_spin_orbit_eV": 0.0, "states_at_fermi_level_with_spin_orbit_per_eV_per_atom": 0.55, "dimensions_of_bonding": 3, "is_polar": false, "nearest_neighbours_Å": {"Pt–Pt": 2.82, "Au–Au": 3.04, "Sr–Pt": 3.04}, "neighbours": {"Sr1": "4 Pt at 3.04 to 3.33 Å, 1 Au at 3.33 Å and 3 Sr (1 at 3.76 and 2 at 3.88 Å)", "Sr2": "2 Pt at 3.07 and 3.32 Å, 3 Au (1 at 3.21, 1 at 3.23 and 1 at 3.24 Å) and 3 Sr (1 at 3.83 and 2 at 3.88 Å)", "Sr3": "1 Pt at 3.06 Å and 3 Au (1 at 3.21, 1 at 3.26 and 1 at 3.29 Å)", "Pt": "1 Pt at 2.82 Å and 7 Sr at 3.04 to 3.33 Å", "Au": "1 Au at 3.04 Å and 7 Sr at 3.21 to 3.33 Å"}, "lowest_mixture_of_other_formulas": [{"formula": "Sr5Pt2Au", "space_group": "I4/mcm", "share_of_atoms": 0.8, "formation_energy_eV_per_atom": -0.741, "structure_is_from": "Alexandria"}, {"formula": "SrAu", "space_group": "P2_1/m", "share_of_atoms": 0.2, "formation_energy_eV_per_atom": -0.822, "structure_is_from": "the Materials Project"}], "energy_above_that_mixture_meV_per_atom": 16}, "notes_on_the_results": {"notes": ["The relaxed crystal is itself among the listed phases, one from Alexandria.", "No lower state came from starting with parallel spins."]}, "run_times": {"relaxation_and_ground_state": ["The learned potential PET-MAD, first guess at the structure, which DFT may not use (20 atoms): 17 s on 4 vCPUs (Intel Xeon).", "Our DFT code, r²SCAN single point (20 atoms, 18 k-points, spin-polarised): 75 s on 4 vCPUs (Intel Xeon).", "Our DFT code, r²SCAN single point, 4 runs (20 atoms): from 11 s (60 k-points, light settings) to 40 s (60 k-points, spin-polarised, light settings) on 16 vCPUs (Intel Xeon), summing to 2.1 min.", "Our DFT code, r²SCAN relaxation (20 atoms, 60 k-points, 5 steps): 34 s on 16 vCPUs (Intel Xeon).", "Our DFT code, r²SCAN single point with band energies (20 atoms, 72 k-points, bands at 136 k-points): 67 s on 16 vCPUs (Intel Xeon).", "Our DFT code, r²SCAN single point with density of states (20 atoms, 36 k-points, 288-point k-mesh for the density of states): 23 s on 16 vCPUs (AMD EPYC).", "Our DFT code, r²SCAN+SOC single point with density of states (20 atoms, 36 k-points, 288-point k-mesh for the density of states): 85 s on 16 vCPUs (Intel Xeon).", "Together these used 95 vCPU-minutes."]}}